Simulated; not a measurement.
{"formula": "BiRhTe", "space_group": "Pmn2_1", "property": "electric field gradients and quadrupole couplings", "method": {"name": "r²SCAN", "program": "dft", "known_error": "In our tests on 74 crystals, 83 quadrupole couplings of various elements lay typically 10% from the measured ones, and within 25% four times in five, though small ones can be far off."}, "notes": ["The gradients are for atoms at rest. Vzz is the tensor's principal value of largest size. A coupling is the size of eQVzz/h, for the isotope's tabulated quadrupole moment Q (Stone, IAEA, INDC(NDS)-0833, 2021, and for Bi arXiv:2503.19488). The gradients are calculated with harder PAW data than usual, which can change the gradients at elements other than Bi by about a tenth.", "Spin–orbit coupling is left out, which can move the gradients at and beside Bi and Te. In our tests it moved some heavy elements' by next to nothing, and Bi's in Bi₂Se₃ by over half."], "caution": "Some of these results are doubtful; see the notes after them.", "values": {"sites": {"Bi": {"Vzz_1e21_V_per_m2": 70.0, "asymmetry": 0.19, "Vzz_axis": "towards a neighbouring Te", "isotope": "209Bi", "quadrupole_coupling_size_MHz": 714, "highest_NQR_line_MHz": 119}, "Rh": {"Vzz_1e21_V_per_m2": -1.5, "asymmetry": 0.35}, "Te": {"Vzz_1e21_V_per_m2": -10.3, "asymmetry": 0.78}}}, "structure": {"cell": {"a": 4.072, "b": 5.495, "c": 6.571}, "sites": [["Bi", "2a", 0, 0.0242, 0], ["Rh", "2a", 0, 0.2626, 0.3609], ["Te", "2a", 0, 0.4606, 0.727]], "relaxed_in": "r²SCAN", "starting_structure": "a calculated one from the Alexandria database"}, "ground_state": {"method": "r²SCAN", "program": "dft", "energy_above_hull_meV_per_atom": 0, "magnetic_order": "none"}, "notes_on_the_results": {"notes": ["By Löwdin's projections, Bi's p orbital along the axis of Vzz holds 0.85 electrons, and the two across it 1.12 each on average. These counts move charge from anions to cations, so they compare only between sites with like neighbours, and to about 0.03 electron. In our tests such counts followed large changes of a gradient, but not always those of about 10%.", "At Rh and Te, a coarser mesh of k-points may change the gradient by up to a quarter, or by 0.04 × 10²¹ V/m² where it is small."]}, "run_times": {"this_property": ["r²SCAN single point with electric field gradients (6 atoms, 2,640 k-points, 800 eV cutoff): 71 s on 16 vCPUs (AMD EPYC).", "r²SCAN single point with electric field gradients (6 atoms, 1,232 k-points, 800 eV cutoff): 2.1 min on 4 vCPUs (AMD EPYC).", "r²SCAN single point (6 atoms, 600 k-points): 38 s on 4 vCPUs (AMD EPYC).", "Together these used 30 vCPU-minutes."]}}